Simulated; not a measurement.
{"formula": "SrPdPtSi2", "space_group": "I-4m2", "property": "plasma frequency and Fermi velocity", "method": {"name": "r²SCAN", "program": "The DFT code and BoltzTraP2 26.3.1", "known_error": "In our tests on 28 metals, its plasma frequencies missed the measured ones by 13% in the median and were mostly too high, most of all in the magnets Fe and FeSn, at 1.7 and 2.6 times the measured."}, "notes": ["BoltzTraP2 interpolated the bands from 525 irreducible k-points. The sums over the Fermi surface are at 300 K, without spin–orbit coupling. The plasma frequency is Drude's, unscreened. All electrons are taken to have one mean free path λ, which isn't calculated. Correlations that make electrons heavier are left out."], "structure": {"cell": {"a": 4.296, "c": 10.033}, "sites": [["Sr", "2a", 0, 0, 0], ["Pd", "2c", 0, 0.5, 0.25], ["Pt", "2d", 0, 0.5, 0.75], ["Si", "4e", 0, 0, 0.3713]], "relaxed_in": "r²SCAN", "starting_structure": "a calculated one from the Alexandria database"}, "values": {"plasma_frequency_eV": 5.33, "rms_fermi_velocity_1e5_m_per_s": 6.35, "resistivity_times_mean_free_path_1e-16_ohm_m2": 11.5, "lowest_plasma_frequency_eV": 5.23, "highest_plasma_frequency_eV": 5.38, "resistivity_times_mean_free_path_along_best_axis_1e-16_ohm_m2": 10.5, "resistivity_times_mean_free_path_along_worst_axis_1e-16_ohm_m2": 13.9}, "ground_state": {"method": "r²SCAN", "program": "dft", "energy_above_hull_meV_per_atom": 29, "magnetic_order": "none"}, "notes_on_the_results": {"notes": ["The plasma frequency is 5.38 eV in the ab plane and 5.23 along c, with a root mean square of 5.33. On their own k-mesh, these sums have 0.50 states per eV and atom at the Fermi level.", "The resistivity times λ is 10.5 × 10⁻¹⁶ Ω m² in the ab plane and 13.9 along c, with a harmonic mean of 11.5."]}, "run_times": {"this_property": ["r²SCAN single point with band energies, 4 runs (5 atoms, 512 k-points): from 12 s (bands at 89 k-points) to 29 s (bands at 320 k-points) on 4 vCPUs (AMD EPYC), summing to 83 s.", "r²SCAN single point with band energies (5 atoms, 512 k-points, bands at 525 k-points): 11 s on 16 vCPUs (AMD EPYC).", "BoltzTraP2, band interpolation and Boltzmann transport, 3 runs (5 atoms, 4 bands): from 8 s (89 irreducible k-points) to 12 s (525 irreducible k-points) on 4 vCPUs (AMD EPYC), summing to 29 s.", "Together these used 10 vCPU-minutes."]}}